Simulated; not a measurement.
{"formula": "NiIrCu2", "space_group": "P4mm", "property": "relaxed structure and formation energy", "method": {"name": "r²SCAN", "program": "dft", "known_error": "On magnetic metals in our tests, it missed measured formation enthalpies by 0.08 eV per atom and volumes by 2% on average. Its competing phases and elements may have used any of our builds. Put on one zero, their energies agreed within 0.13 meV per atom in nine of ten, but about one magnetic run in fifty ended in another state."}, "notes": ["A learned potential took the relaxation's first steps, and DFT finished it. No distortion of lower symmetry was looked for, except any that an order of spins or orbitals brings, so the crystal may be unstable against one.", "The values with spin–orbit coupling rest on a further run, with no atom moved and the spins started along c. All the others leave it out.", "The hull is built from a list of measured and predicted phases of these elements, in the same method. Most of those were relaxed by a learned potential and then loosely by DFT, which in a few left the potential's cell as it was.", "In our tests the cohesive energies of 22 transition metals missed by 0.4 eV per atom on average, and a compound carries its elements' errors in proportion.", "The states at the Fermi level are averaged over about 0.1 eV.", "A label such as Cu1 counts that element's sites, in the structure's order.", "The formation energy is relative to ferromagnetic fcc Ni, fcc Ir and fcc Cu.", "Our list of phases has no other structure of this formula, so none was compared.", "The magnetic orders were compared without spin–orbit coupling, which is strong on Ir, and can change which is lowest.", "r²SCAN can give a metal moments that are too large, or that the real one lacks, and can choose the wrong order."], "caution": "Some of these results are doubtful; see the notes after them.", "values": {"formation_energy_eV_per_atom": 0.073, "energy_above_hull_meV_per_atom": 83, "cohesive_energy_eV_per_atom": 4.82, "band_gap_eV": 0.0, "states_at_fermi_level_per_eV_per_atom": 0.52, "unenhanced_sommerfeld_coefficient_mJ_per_K2_per_mol_of_atoms": 1.22, "density_g_per_cm3": 12.99, "volume_Å3_per_atom": 12.08, "magnetic_order": "ferromagnetic", "kind_of_order_is_decided_in_this_method": false, "net_moment_μB_per_formula_unit": 1.41, "formation_energy_with_spin_orbit_eV_per_atom": 0.066, "band_gap_with_spin_orbit_eV": 0.0, "states_at_fermi_level_with_spin_orbit_per_eV_per_atom": 0.61, "dimensions_of_bonding": 3, "is_polar": true, "nearest_neighbours_Å": {"Ni–Cu": 2.49, "Cu–Cu": 2.5, "Ni–Ir": 2.54}, "neighbours": {"Ni": "4 Cu at 2.49 Å, 4 Ir at 2.54 Å and 4 Ni at 2.65 Å [cuboctahedron]", "Ir": "4 Ni at 2.54 Å, 4 Cu at 2.64 Å and 4 Ir at 2.65 Å [cuboctahedron]", "Cu1": "8 Cu (4 at 2.50 and 4 at 2.65 Å) and 4 Ir at 2.64 Å [cuboctahedron]", "Cu2": "4 Ni at 2.49 Å and 8 Cu (4 at 2.50 and 4 at 2.65 Å) [cuboctahedron]"}, "lowest_mixture_of_other_formulas": [{"formula": "NiIr", "space_group": "I4_1/amd", "share_of_atoms": 0.5, "formation_energy_eV_per_atom": -0.021, "structure_is_from": "Alexandria"}, {"formula": "Cu", "share_of_atoms": 0.5}], "energy_above_that_mixture_meV_per_atom": 83}, "structure": {"cell": {"a": 2.654, "c": 6.857}, "sites": [["Ni", "1a", 0, 0, 0], ["Ir", "1b", 0.5, 0.5, 0.2491], ["Cu", "1a", 0, 0, 0.5202], ["Cu", "1b", 0.5, 0.5, 0.7606]], "relaxed_in": "r²SCAN", "before_relaxation": {"source": "a calculated one from the Alexandria database", "space_group": "P4mm", "cell": {"a": 2.644, "c": 7.114}, "sites": [["Ni", "1a", 0, 0, 0], ["Ir", "1b", 0.5, 0.5, 0.2481], ["Cu", "1a", 0, 0, 0.5162], ["Cu", "1b", 0.5, 0.5, 0.7607]]}}, "notes_on_the_results": {"notes": ["The magnetic order is undecided, since the lowest states are too close to rank with confidence."]}, "run_times": {"relaxation_and_ground_state": ["The learned potential PET-OMat, first guess at the structure, which DFT may not use (4 atoms): 9 s on 4 vCPUs (Intel Xeon).", "r²SCAN single point, 12 runs: from 8 s (4 atoms, 845 k-points, light settings) to 2.2 min (8 atoms, 400 k-points, spin-polarised, light settings) on 4 vCPUs (Intel Xeon), summing to 6.8 min.", "r²SCAN single point, 5 runs (spin-polarised): from 13 s (8 atoms, 400 k-points, light settings) to 49 s (16 atoms, 192 k-points, light settings) on 16 vCPUs, summing to 2.5 min.", "r²SCAN relaxation, 2 runs (4 atoms, 768 k-points, 6 steps): 23 s and 37 s (spin-polarised) on 4 vCPUs (Intel Xeon).", "r²SCAN relaxation, 4 runs: from 19 s (4 atoms, 4,332 k-points, 6 steps) to 47 s (8 atoms, 2,166 k-points, spin-polarised, 5 steps) on 16 vCPUs (Intel Xeon), summing to 2.2 min.", "r²SCAN single point (8 atoms, 384 k-points, spin-polarised, light settings): 4.3 min on 4 vCPUs (Intel Xeon).", "r²SCAN relaxation, 2 runs (16 atoms, 192 k-points, spin-polarised, 7 steps): 3.1 to 9.0 min each on 16 vCPUs.", "r²SCAN single point with band energies (4 atoms, 4,332 k-points, bands at 403 k-points, spin-polarised): 23 s on 16 vCPUs (Intel Xeon).", "r²SCAN single point with density of states (4 atoms, 3,456 k-points, spin-polarised): 24 s on 16 vCPUs (Intel Xeon).", "r²SCAN+SOC single point with density of states (4 atoms, 3,456 k-points): 62 s on 16 vCPUs (Intel Xeon).", "Together these used 5.8 vCPU-hours."]}}